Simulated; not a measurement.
{"formula": "TeSe", "space_group": "P1", "property": "band gap under pressure", "method": {"name": "r²SCAN+rVV10, from cells of slightly less and more volume with the shape and atoms relaxed, at 0 K", "program": "dft", "known_error": "In our tests of r²SCAN on nine mostly stiff crystals without moments, the gap's dE/d ln V was on average 1.0 eV from the measured one and its dE/dP 7 meV per GPa, though a soft crystal's error per GPa can be many times that."}, "notes": ["Its molecules, chains or layers are only weakly bound to one another, so the modulus, and any slope per GPa, is rough.", "The slopes leave out spin–orbit coupling, which can change them.", "The remaining notes are on the crystal's structure and ground state.", "Without spin–orbit coupling, a narrow gap in r²SCAN+rVV10 of a compound of Sb, Te, Hg or Tl can be too wide as well as too narrow.", "With spin–orbit coupling a gap in r²SCAN+rVV10 is usually too narrow, so it needn't be nearer the real one than the gap without."], "structure": {"cell": {"a": 4.314, "b": 4.361, "c": 10.987, "alpha": 89.07, "beta": 89.46, "gamma": 61.11}, "sites": [["Te", "1a", 0, 0, 0], ["Te", "1a", 0.0043, 0.9924, 0.5149], ["Te", "1a", 0.7362, 0.7229, 0.336], ["Se", "1a", 0.5047, 0.2229, 0.1666], ["Se", "1a", 0.504, 0.23, 0.6816], ["Se", "1a", 0.734, 0.7725, 0.8357]], "relaxed_in": "r²SCAN+rVV10", "starting_structure": "a calculated one from the Materials Project"}, "values": {"gap_slope_with_pressure_meV_per_GPa": -183, "gap_slope_with_log_volume_eV": 3.37, "least_direct_gap_slope_with_log_volume_eV": 3.93, "hydrostatic_bulk_modulus_GPa": 18.4}, "ground_state": {"method": "r²SCAN+rVV10", "program": "dft", "energy_above_hull_meV_per_atom": 2, "band_gap_eV": 0.65, "band_gap_with_spin_orbit_eV": 0.51, "magnetic_order": "none"}, "notes_on_the_results": {"notes": ["With 2% less and more volume (steps of 0.02 in ln V), and the shape and atoms relaxed, the pressure changes by +0.40 and −0.34 GPa, which is a bulk modulus of 18.4 GPa. Each 1% of volume changes a by 0.50%, b by 0.53% and c by −0.09%, and the angles too.", "The r²SCAN+rVV10 gap changes by −67 meV when squeezed and by +68 meV when stretched, so dE/d ln V is 3.37 eV and dE/dP is −183.4 meV per GPa.", "The least direct gap changes by −79 meV when squeezed and by +79 meV when stretched, so its dE/d ln V is 3.93 eV and its dE/dP is −213.9 meV per GPa."]}, "run_times": {"this_property": ["r²SCAN+rVV10 relaxation in a fixed cell, 9 runs (6 atoms, 252 k-points): from 20 s (1 step) to 2.4 min (3 steps) on 16 vCPUs, summing to 11 min.", "r²SCAN+rVV10 single point with band energies, 3 runs (6 atoms, 140 k-points): from 10 s (bands at 105 k-points) to 16 s (bands at 83 k-points) on 16 vCPUs (AMD EPYC), summing to 38 s.", "Together these used 3.0 vCPU-hours."]}}